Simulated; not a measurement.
{"step": "BHF2* → BHF* + F*", "face": "Mo(321)", "about": "Part of a network of reactions for the thermal atomic layer deposition of Mo on itself. The slab was cut from the crystal at rev-vdW-DF2's lattice (a = 3.149 Å), and is 8.2 Å thick, with its lowest 45% of atoms held. It has narrow (110) terraces, between close-packed steps. In rev-vdW-DF2's tests of this slab with Cl, CO and an adatom, a finer k-mesh than the energies' moved an energy of adsorption by up to 0.02 eV (0.9%), a wider cell (where the site was the same) by 0.010 eV (0.5%), and more held layers by 0.007 eV (0.4%), where the percentages are of those energies' mean size.", "method": "Plane-wave PAW DFT in our DFT code. rev-vdW-DF2 made the structures and vibrations, from starts that learned potentials proposed, and r²SCAN+rVV10, optB88-vdW and RPBE are single points on those structures. optB88-vdW is close kin to rev-vdW-DF2, so their agreement shows little, and RPBE has no dispersion, so it binds large fragments too weakly. A star marks what is adsorbed. Each fragment is alone in its cell on a clean face, where a film that grows is crowded and rough. Energies are electronic, with no zero-point energy unless they say so. The slab is Mo66, with its lowest 30 atoms held, in a cell of 1.11 nm² by 25 Å, with a dipole correction. Its k-mesh is 2×2 shifted for structures and 3×3 for energies, which are extrapolated from a Gaussian smearing of 0.2 eV. Each energy had a search for lower electronic states. rev-vdW-DF2's also tested for a magnet, and the other methods have spin only where it found one. Wavenumbers are with the slab held still, so by the reduced mass the stretch of a bond to one of its atoms is too low, by up to about half where that atom is much the lighter. Reactants and products are each at their lowest found, and apart, from runs that aren't among those timed here. Free molecules and solids were relaxed in rev-vdW-DF2 too, in cells and meshes of their own, and each method has one cutoff for them and the slab. Atoms count as bonded within 1.22 times the sum of their covalent radii plus 0.1 Å, and hollows of different stacking aren't told apart.", "search": "The learned potential PET-MAD began 18 scans and 40 guesses with the bonds half made, and refined the lowest, which it also tried at 24 other places. Another learned potential climbed from 32 copies of the lowest tops. DFT tried 3 of the lowest paths, and a lower one may exist. Moves between sites and conformers are taken to be faster than the step. One calculator jumped between all these structures, which is the likely cause of any warning on its trajectory's energy.", "known_errors": ["Against 15 barriers of small molecules on Ru, Rh, Ir and NiAl, derived from measurements (three are those of functionals that match molecular beams, one of them RPBE), the mean absolute error was 0.41 eV (46% of the mean size) in rev-vdW-DF2, 0.50 (55%) in r²SCAN+rVV10, 0.35 (39%) in optB88-vdW and 0.16 (18%) in RPBE. On average rev-vdW-DF2 put the 7 from the gas 0.56 eV (77%) too low, the 5 splittings on the surface 0.29 eV (31%) too low and the 3 recombinations 0.28 eV (22%) too high. In rev-vdW-DF2, 29 differences between them of over 0.2 eV (0.87 on average) were 58% off, and 86% had the right sign. So rev-vdW-DF2 missed our pass mark (0.2 eV and 25%, with differences under 50% off and 85% right in sign). RPBE met it. Trends between faces are barely tested. No measured case had a halogen, a precursor or a large ligand, or was on Mo or a silicide.", "A random 162 steps were searched again on PET-MAD alone, about three times as hard and from another seed. In rev-vdW-DF2 its top was over 0.1 eV lower (about 14% of a typical barrier) in 24, and that much higher in 11. Only 10 of the lower ones were converged saddles that lead to the products, and those were at most 0.5 eV lower.", "As a test of the program alone, VASP made r²SCAN+rVV10 single points on the same structures for 1099 steps of smaller fragments without spin. Its barriers differed from our DFT code's by a mean 0.004 eV (0.6% of their mean size), and by at most 0.03."], "outcome": "The top is a saddle that was converged on DFT's forces, with a negative curvature along its mode. DFT relaxations from its two sides gave the structures before and after it. Those could stop at 0.05 eV/Å, so either may be a shelf and no true minimum.", "top_above_the_reactants_eV": {"rev-vdW-DF2": 0.14, "r²SCAN+rVV10": 0.09, "optB88-vdW": 0.14, "RPBE": 0.06, "range": "0.08 eV, 74% of their mean size (0.05 eV without RPBE)"}, "top_above_the_free_molecule_eV": {"rev-vdW-DF2": -1.05, "r²SCAN+rVV10": -1.32, "optB88-vdW": -1.01, "RPBE": -0.47, "range": "0.85 eV, 88% of their mean size (0.31 eV without RPBE)", "signs": "agree"}, "reaction_energy_eV": {"rev-vdW-DF2": -0.96, "r²SCAN+rVV10": -1.14, "optB88-vdW": -0.9, "RPBE": -1.0, "range": "0.24 eV, 24% of their mean size (0.24 eV without RPBE)", "signs": "agree"}, "rates": {"about": "By transition-state theory, at kT/h over the highest in free energy of the top and the two sides, with no tunnelling, diffusion or count of equivalent paths. Where two fragments meet, a constant is per site, and is to be multiplied by both coverages. The adsorbate's atoms vibrate harmonically on a rigid slab, with imaginary modes and those under 50 cm⁻¹ raised to that, which understates the entropy of what is loosely bound.", "°C": [200, 300, 400], "forward": {"rev-vdW-DF2_zero_point_change_to_the_top_eV": -0.03, "rev-vdW-DF2_prefactor_over_the_top_at_300_°C_per_s": "4.7e+12", "log10_rate_constant_per_s": {"rev-vdW-DF2": [11.5, 11.7, 11.9], "r²SCAN+rVV10": [11.9, 12.1, 12.2], "optB88-vdW": [11.4, 11.6, 11.8], "RPBE": [12.3, 12.4, 12.5], "range": [0.9, 0.8, 0.7], "range_without_RPBE": [0.5, 0.5, 0.4]}}, "backward": {"rev-vdW-DF2_zero_point_change_to_the_top_eV": 0.02, "rev-vdW-DF2_prefactor_over_the_top_at_300_°C_per_s": "4.7e+12", "log10_rate_constant_per_s": {"rev-vdW-DF2": [0.8, 2.9, 4.3], "r²SCAN+rVV10": [-0.7, 1.7, 3.3], "optB88-vdW": [1.3, 3.3, 4.7], "RPBE": [1.2, 3.2, 4.6], "range": [2.0, 1.6, 1.4], "range_without_RPBE": [2.0, 1.6, 1.4]}}, "from_the_gas": {"about": "Of an ideal gas that is trapped at every collision, and then either leaves or takes this step, on 15 sites a nm².", "collisions_per_site_and_s_at_10_Pa": [11000.0, 10000.0, 9600.0], "log10_chance_per_collision": {"rev-vdW-DF2": [0.0, 0.0, 0.0], "r²SCAN+rVV10": [0.0, 0.0, 0.0], "optB88-vdW": [0.0, 0.0, 0.0], "RPBE": [0.0, -0.2, -0.5], "range": [0.0, 0.2, 0.5], "range_without_RPBE": [0.0, 0.0, 0.0]}}}, "in_rev-vdW-DF2": {"apart": {"BHF2*": "B to 3 Mo; H to 1 Mo; F to 1 Mo", "BHF*": "B to 4 Mo; H to 1 Mo; F to 1 Mo", "F*": "F to 2 Mo"}, "along_the_path": {"before": {"eV_against_the_top_on_the_structures_mesh": -0.06, "parting_F1–B2_Å": 1.48, "bonded": "F to 1 Mo; B to 3 Mo; H to 1 Mo"}, "top": {"eV_against_the_top_on_the_structures_mesh": 0.0, "parting_F1–B2_Å": 1.74, "bonded": "F to 2 Mo; B to 3 Mo; H to 1 Mo"}, "after": {"eV_against_the_top_on_the_structures_mesh": -0.85, "parting_F1–B2_Å": 4.15, "bonded": "F to 2 Mo; B to 3 Mo; H to 1 Mo"}}, "at_the_top": {"bonds_to_the_slab_Å": {"F1–Mo(s)": [2.22, 2.38], "B2–Mo(s)": [2.28, 2.57, 2.61], "H3–Mo(s)": [1.88]}, "own_bonds_Å": {"F1–B2": 1.74, "B2–H3": 1.33, "B2–F4": 1.34}, "bader_charge_e": -0.91, "bader_charges_e": {"F1": -0.76, "B2": 1.17, "H3": -0.48, "F4": -0.84}, "work_function_eV": {"clean": 4.45, "with_it": 4.7}, "d_band_centre_of_the_bonded_atoms_when_clean_eV": -0.18, "largest_move_of_a_slab_atom_Å": 0.11, "wavenumbers_cm-1": "237i 96 112 162 210 320 397 444 726 1192 1456 1629", "structure_Å": "F1 0.00 0.00 1.77; B2 -0.78 -1.48 1.29; H3 -2.00 -0.96 1.15; F4 -0.69 -2.23 2.39; Mo(s) 1.28 -0.50 0.03; Mo(s) -0.75 1.48 0.06; Mo(s) 0.23 -2.79 -0.68; Mo(s) -1.76 -0.98 -0.71"}}, "notes": ["No barrier was sought between the gas and its adsorbed state."], "run_times": ["a search for a fragment's poses with the learned potential PET-MAD (70 atoms): 299 s on 16 vCPUs (AMD EPYC).", "a search for a step's saddles with the learned potential PET-MAD (70 atoms): 355 s on 16 vCPUs (AMD EPYC).", "rev-vdW-DF2 search for a saddle and its ends in our DFT code, with the learned potential PET-MAD choosing the steps (70 atoms): 1,493 s on 16 vCPUs (Intel Xeon).", "rev-vdW-DF2 relaxation of a slab in our DFT code (66 atoms): 29 s on 16 vCPUs (AMD EPYC).", "rev-vdW-DF2 single point on a slab in our DFT code, with a search for lower electronic states, 3 runs (66 to 70 atoms): 16 to 1,035 s each on 16 vCPUs (AMD EPYC, Intel Xeon).", "r²SCAN+rVV10 single point on a slab in our DFT code, with a search for lower electronic states, 2 runs (66 to 70 atoms): 117 to 192 s each on 16 vCPUs (AMD EPYC).", "optB88-vdW single point on a slab in our DFT code, with a search for lower electronic states, 2 runs (66 to 70 atoms): 36 to 57 s each on 16 vCPUs (AMD EPYC, Intel Xeon).", "RPBE single point on a slab in our DFT code, with a search for lower electronic states, 2 runs (66 to 70 atoms): 34 to 48 s each on 16 vCPUs (AMD EPYC).", "searches for saddles and their ends with a learned potential, and not DFT (70 atoms): 13 s on one shared H100.", "rev-vdW-DF2 force constants of an adsorbate by finite differences in our DFT code (70 atoms): 419 s on 16 vCPUs (AMD EPYC)."]}